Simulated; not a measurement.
{"material": "amorphous SiO₂/largely crystalline HfO₂ with an oxide layer of 75% Nb and 25% Th", "family": "dipole layers between amorphous silica and largely crystalline hafnia", "design": {"dopant": "Nb", "codopant": "Th", "share": 25}, "added_cations_1e14_per_cm2": {"Nb": 5.44, "Th": 1.81}, "method": "Learned potentials made this structure. NEP89 quenched the two films, and PET-MAD relaxed them, and then, with every mass set to 25 u, melted the middle of the stack at 5000 K, held it at 3200 K for 4.5 ps, cooled it to 1400 K in 9 ps and then to 100 K, and relaxed it. r²SCAN at 500 eV (PAW, Γ point, dipole correction) then relaxed it for up to 12 steps, towards 0.12 eV/Å. Atoms tagged 0 stayed where the potentials put them, and those tagged 2 moved as one body. The undoped stacks' and crystalline oxides' values were calculated beforehand in the DFT code, with the same PAW files. A threshold shift is the vacuum step of a blank, which is the same stack with a layer of HfO₂, less this stack's.", "check_against_measurements": "This method missed its check: for six elements, differences between mean shifts were 0.32 V off, where 0.25 was allowed and predicting no change gives 0.44. That supports a large change's direction, and not its size. The other quantities are unchecked. No measured shift was compared for Nb. No measured shift was compared for Th.", "limits": "There is no silicon channel, gate metal or fixed charge, and the layer was put at the interface by hand. The potentials have no explicit long-range electrostatics. PET-MAD's energies favour large dipoles more than r²SCAN's do, so it probably exaggerates differences between layers. The slab's free faces can set its gap. The melt's height is fixed by an assumed volume for each oxide, which the added thickness mostly repeats.", "note": "This is one small glass. Its step scatters from glass to glass by 0.6 to 1.2 V, depending on the layer, so only the mean of many is a prediction. A state's shares are as the DFT code divides it among the atoms, and another division would give other shares.", "zero_of_the_shifts": "The blank only adds HfO₂ to HfO₂, which should shift nothing, yet its vacuum step lies 0.26 ± 0.05 V from that of the stack with no layer, for an unknown cause. So the zero of these shifts is unsure by about that much, and those from the blank were mostly more negative than the measured ones. This layer's mean shift is negative from the blank and positive from the stack with no layer, so the calculation doesn't show which way it moves a threshold.", "threshold_shift_of_all_cells_V": {"mean": -0.131, "standard_error": 0.058, "cells": 126, "mean_from_the_stack_with_no_layer": 0.15}, "r2SCAN": {"vacuum_step_hafnia_less_silica_eV": -1.25, "slab_gap_eV": 2.916, "highest_filled_state_shares": {"Si": 0.0, "O": 0.95, "Hf": 0.05, "Nb": 0.0, "Th": 0.0}, "lowest_empty_state_shares": {"Si": 0.01, "O": 0.31, "Hf": 0.04, "Nb": 0.64, "Th": 0.0}, "threshold_shift_V": -0.616, "largest_force_left_eV_per_angstrom": 0.089, "dopants": {"Nb": {"effective_coordination_number": 4.75, "oxygen_bond_angstrom": 1.933, "share_of_its_oxygens_on_Si": 0.41, "share_of_its_oxygens_on_Hf": 0.48}, "Th": {"effective_coordination_number": 5.39, "oxygen_bond_angstrom": 2.324, "share_of_its_oxygens_on_Si": 0.27, "share_of_its_oxygens_on_Hf": 0.82}}, "Si_O_Si_bridges": 41, "oxygens_on_one_Si": 14, "O_O_bonds": 0}, "structure_from_the_learned_potentials": {"cell_angstrom": [10.5, 10.5, 30.0], "elements": "Si O O O O Si O Si O O O O O O O O Si O O O O Si Si O Si Si Si Si O O O O O O O O O Si O O O Si Si O O O Si O Si Si Si Si O O Si O O O O O O O Si Si O O Si Si O Si O O O O O O O Hf O O O O O O Hf Hf Hf Hf Hf Hf Hf O O Hf Hf Hf Hf Hf Hf Hf Hf Hf Hf O O O O O Hf O O O Hf O O Hf O O O O O O O O O O O O O Hf O O Hf O O O O O Hf O O O O O Nb O Th Nb O O O Nb O O O O O Th Nb O Nb O O O O O O Nb O O O", "tags": "000001100110010111111111100010001000000110111110011101001001010011111110221112121112121112222121111112212212211121221112221222122211222211122112111111111111111111111111111", "positions_angstrom": [[9.438, 1.567, 7.435], [3.667, 6.087, 7.594], [10.252, 8.343, 5.814], [7.912, 2.169, 7.588], [0.241, 3.894, 8.716], [1.349, 8.952, 11.077], [4.472, 1.618, 17.078], [0.986, 3.529, 7.342], [6.335, 0.138, 7.349], [6.784, 5.856, 11.774], [7.469, 2.772, 12.908], [3.45, 8.221, 9.117], [4.907, 9.695, 5.457], [0.498, 2.222, 11.214], [9.073, 8.654, 8.314], [10.098, 3.695, 13.268], [10.25, 5.27, 12.924], [4.158, 5.325, 15.795], [10.251, 5.356, 11.279], [3.818, 1.363, 13.925], [2.565, 7.983, 11.543], [6.356, 7.099, 10.794], [7.546, 1.223, 12.311], [1.18, 5.795, 13.433], [9.841, 4.797, 9.782], [6.342, 1.71, 7.704], [2.511, 9.424, 8.527], [1.383, 8.343, 6.018], [1.094, 9.863, 12.371], [2.467, 2.821, 7.465], [5.47, 8.047, 7.398], [5.261, 2.635, 6.888], [4.571, 3.745, 13.274], [9.355, 0.16, 6.654], [1.267, 4.969, 6.668], [10.402, 2.577, 6.579], [9.43, 6.233, 9.054], [3.481, 10.419, 5.869], [10.253, 1.352, 8.829], [1.81, 9.971, 9.867], [5.523, 6.547, 9.5], [2.72, 5.62, 6.348], [3.586, 2.48, 12.837], [3.83, 2.051, 11.277], [5.662, 1.723, 9.168], [5.325, 8.074, 11.571], [0.598, 2.528, 12.806], [7.583, 8.795, 6.069], [6.082, 9.27, 6.534], [5.347, 2.05, 10.681], [3.943, 7.945, 12.44], [9.209, 7.747, 9.634], [2.229, 6.995, 5.584], [8.897, 3.475, 10.139], [9.071, 9.065, 6.725], [2.196, 9.582, 5.299], [0.21, 1.272, 13.732], [1.453, 8.596, 7.624], [3.56, 4.339, 5.681], [7.774, 7.817, 10.422], [3.37, 10.364, 7.509], [10.475, 8.21, 10.567], [4.518, 7.212, 8.406], [3.714, 2.834, 6.368], [5.871, 3.558, 10.956], [9.072, 6.001, 13.779], [0.436, 10.162, 13.799], [7.828, 6.218, 14.819], [2.104, 3.098, 13.002], [9.702, 2.022, 10.268], [6.13, 0.964, 11.592], [3.457, 1.497, 5.438], [0.315, 9.812, 22.674], [3.82, 2.039, 22.883], [9.151, 0.755, 20.991], [7.501, 1.014, 18.961], [1.968, 8.387, 17.524], [7.318, 0.566, 24.263], [5.612, 3.377, 21.095], [7.314, 9.812, 22.676], [10.484, 5.829, 19.154], [10.158, 0.548, 18.578], [1.866, 8.548, 20.978], [5.566, 6.973, 24.694], [7.213, 4.565, 20.491], [3.818, 0.565, 24.262], [5.96, 0.306, 17.766], [7.581, 10.1, 20.605], [1.617, 7.256, 19.296], [2.066, 8.404, 23.159], [9.067, 3.157, 23.179], [9.065, 4.531, 24.648], [2.068, 1.716, 24.698], [3.692, 7.187, 17.031], [5.567, 8.403, 23.159], [0.121, 10.069, 20.493], [0.458, 9.755, 17.183], [2.904, 1.726, 18.664], [5.889, 7.42, 19.378], [3.894, 4.522, 20.601], [3.655, 9.583, 20.541], [7.316, 5.823, 24.273], [3.816, 5.823, 24.273], [5.588, 8.827, 21.041], [9.066, 6.972, 24.694], [5.565, 9.777, 24.626], [3.998, 3.552, 18.81], [2.064, 4.531, 24.648], [5.568, 3.155, 23.18], [9.109, 8.486, 16.785], [7.809, 6.481, 19.243], [8.968, 8.729, 21.011], [0.316, 5.822, 24.272], [2.162, 5.725, 20.589], [3.814, 4.563, 22.694], [0.317, 0.566, 24.262], [6.83, 9.144, 18.846], [3.78, 7.885, 19.318], [7.097, 2.06, 16.768], [0.315, 4.564, 22.692], [5.566, 4.531, 24.647], [7.317, 4.565, 22.693], [7.938, 6.067, 16.467], [0.317, 2.041, 22.883], [9.069, 9.776, 24.627], [2.065, 6.972, 24.692], [2.055, 0.442, 20.096], [3.817, 7.287, 22.877], [0.316, 7.286, 22.875], [9.067, 8.402, 23.159], [10.411, 6.066, 16.684], [9.112, 3.814, 20.892], [2.068, 3.155, 23.179], [9.068, 1.715, 24.701], [7.316, 7.286, 22.876], [7.318, 2.041, 22.884], [1.297, 3.338, 18.748], [5.334, 6.28, 17.835], [0.575, 4.328, 20.499], [5.569, 1.716, 24.701], [2.068, 9.778, 24.627], [2.226, 3.234, 21.094], [10.481, 8.506, 18.957], [3.812, 9.811, 22.674], [8.804, 1.706, 17.517], [7.358, 7.775, 14.621], [5.555, 3.931, 17.066], [6.318, 4.26, 12.677], [4.516, 0.461, 19.361], [6.94, 3.93, 18.681], [9.746, 3.28, 17.192], [8.032, 9.514, 14.996], [1.994, 0.694, 17.238], [1.292, 9.862, 15.146], [4.585, 9.037, 16.969], [8.693, 1.08, 11.152], [3.964, 9.02, 13.616], [3.56, 10.302, 15.406], [2.844, 5.692, 14.411], [7.637, 0.196, 13.54], [0.916, 4.551, 17.226], [6.595, 10.153, 15.967], [1.792, 4.224, 15.69], [6.725, 5.07, 14.456], [5.529, 5.872, 20.636], [2.626, 7.27, 15.242], [2.349, 5.833, 17.886], [9.091, 6.891, 17.807], [3.953, 6.39, 13.03], [9.671, 9.215, 14.015], [9.264, 0.43, 16.174]]}, "structure_after_r2SCAN": {"cell_angstrom": [10.5, 10.5, 30.0], "elements": "Si O O O O Si O Si O O O O O O O O Si O O O O Si Si O Si Si Si Si O O O O O O O O O Si O O O Si Si O O O Si O Si Si Si Si O O Si O O O O O O O Si Si O O Si Si O Si O O O O O O O Hf O O O O O O Hf Hf Hf Hf Hf Hf Hf O O Hf Hf Hf Hf Hf Hf Hf Hf Hf Hf O O O O O Hf O O O Hf O O Hf O O O O O O O O O O O O O Hf O O Hf O O O O O Hf O O O O O Nb O Th Nb O O O Nb O O O O O Th Nb O Nb O O O O O O Nb O O O", "tags": "000001100110010111111111100010001000000110111110011101001001010011111110221112121112121112222121111112212212211121221112221222122211222211122112111111111111111111111111111", "positions_angstrom": [[9.438, 1.567, 7.435], [3.667, 6.087, 7.594], [10.252, 8.343, 5.814], [7.912, 2.169, 7.588], [0.241, 3.894, 8.716], [1.368, 8.968, 11.042], [4.589, 1.534, 16.934], [0.986, 3.529, 7.342], [6.335, 0.138, 7.349], [6.794, 5.88, 11.746], [7.42, 2.773, 12.89], [3.45, 8.221, 9.117], [4.907, 9.695, 5.457], [0.459, 2.223, 11.202], [9.073, 8.654, 8.314], [10.109, 3.689, 13.274], [10.314, 5.249, 12.898], [4.253, 5.298, 15.662], [10.295, 5.332, 11.256], [3.946, 1.401, 13.878], [2.574, 7.988, 11.502], [6.379, 7.115, 10.752], [7.517, 1.225, 12.29], [1.265, 5.758, 13.365], [9.843, 4.798, 9.771], [6.342, 1.71, 7.704], [2.511, 9.424, 8.527], [1.383, 8.343, 6.018], [1.167, 9.932, 12.301], [2.467, 2.821, 7.465], [5.47, 8.047, 7.398], [5.261, 2.635, 6.888], [4.514, 3.821, 13.206], [9.355, 0.16, 6.654], [1.267, 4.969, 6.668], [10.402, 2.577, 6.579], [9.43, 6.233, 9.054], [3.481, 10.419, 5.869], [10.253, 1.352, 8.829], [1.816, 10.0, 9.843], [5.542, 6.534, 9.472], [2.72, 5.62, 6.348], [3.589, 2.493, 12.8], [3.808, 2.075, 11.236], [5.655, 1.713, 9.156], [5.354, 8.134, 11.467], [0.573, 2.499, 12.794], [7.583, 8.795, 6.069], [6.082, 9.27, 6.534], [5.327, 2.047, 10.66], [3.983, 7.964, 12.343], [9.228, 7.75, 9.629], [2.229, 6.995, 5.584], [8.876, 3.495, 10.112], [9.071, 9.065, 6.725], [2.196, 9.582, 5.299], [0.17, 1.243, 13.708], [1.453, 8.596, 7.624], [3.56, 4.339, 5.681], [7.795, 7.828, 10.401], [3.37, 10.364, 7.509], [10.491, 8.224, 10.554], [4.518, 7.212, 8.406], [3.714, 2.834, 6.368], [5.858, 3.558, 10.926], [9.142, 6.009, 13.724], [0.452, 10.14, 13.715], [7.894, 6.191, 14.759], [2.088, 3.021, 12.991], [9.671, 2.035, 10.251], [6.092, 0.966, 11.582], [3.457, 1.497, 5.438], [0.48, 9.739, 22.488], [3.985, 1.965, 22.696], [9.303, 0.662, 20.841], [7.629, 0.939, 18.818], [2.094, 8.34, 17.412], [7.483, 0.493, 24.077], [5.772, 3.297, 20.905], [7.479, 9.739, 22.49], [10.619, 5.734, 19.027], [10.268, 0.452, 18.426], [2.001, 8.474, 20.793], [5.731, 6.9, 24.508], [7.379, 4.48, 20.307], [3.983, 0.491, 24.076], [6.09, 0.232, 17.627], [7.731, 10.01, 20.429], [1.74, 7.164, 19.148], [2.231, 8.33, 22.973], [9.232, 3.083, 22.992], [9.23, 4.457, 24.462], [2.233, 1.643, 24.512], [3.821, 7.134, 16.893], [5.732, 8.33, 22.972], [0.267, 9.997, 20.319], [0.566, 9.676, 17.034], [3.05, 1.662, 18.503], [6.038, 7.33, 19.214], [4.06, 4.449, 20.419], [3.8, 9.494, 20.355], [7.481, 5.75, 24.087], [3.981, 5.75, 24.086], [5.75, 8.751, 20.854], [9.231, 6.899, 24.508], [5.73, 9.704, 24.44], [4.155, 3.502, 18.625], [2.229, 4.457, 24.461], [5.733, 3.082, 22.993], [9.228, 8.426, 16.578], [7.966, 6.395, 19.127], [9.122, 8.646, 20.824], [0.481, 5.749, 24.086], [2.321, 5.641, 20.421], [3.98, 4.49, 22.507], [0.482, 0.493, 24.076], [6.994, 9.048, 18.654], [3.928, 7.789, 19.154], [7.22, 1.983, 16.62], [0.48, 4.491, 22.506], [5.731, 4.458, 24.461], [7.482, 4.492, 22.506], [8.051, 6.028, 16.388], [0.482, 1.968, 22.697], [9.234, 9.702, 24.441], [2.23, 6.899, 24.506], [2.205, 0.354, 19.921], [3.982, 7.213, 22.691], [0.481, 7.213, 22.689], [9.232, 8.329, 22.973], [10.526, 6.017, 16.572], [9.272, 3.722, 20.725], [2.234, 3.082, 22.992], [9.233, 1.642, 24.514], [7.481, 7.213, 22.69], [7.484, 1.968, 22.698], [1.443, 3.257, 18.58], [5.476, 6.208, 17.671], [0.737, 4.234, 20.327], [5.734, 1.642, 24.515], [2.233, 9.704, 24.441], [2.408, 3.144, 20.903], [10.554, 8.369, 18.764], [3.977, 9.738, 22.488], [8.919, 1.653, 17.38], [7.389, 7.728, 14.54], [5.709, 3.881, 16.895], [6.297, 4.286, 12.622], [4.661, 0.388, 19.214], [7.122, 3.843, 18.503], [9.87, 3.217, 17.05], [8.125, 9.452, 14.911], [2.11, 0.63, 17.096], [1.338, 9.797, 15.027], [4.697, 8.985, 16.836], [8.637, 1.102, 11.098], [4.019, 9.037, 13.513], [3.636, 10.282, 15.304], [2.961, 5.664, 14.284], [7.688, 0.17, 13.472], [1.039, 4.484, 17.079], [6.647, 10.113, 15.802], [1.926, 4.152, 15.561], [6.801, 5.019, 14.427], [5.685, 5.795, 20.471], [2.742, 7.248, 15.115], [2.468, 5.771, 17.732], [9.242, 6.864, 17.704], [4.051, 6.407, 12.901], [9.706, 9.156, 13.833], [9.355, 0.364, 16.04]]}, "run_times": ["melt and quench of 2 cells with the learned potential PET-MAD, 64 runs (171 atoms): 2,318 to 5,538 s each on 4 vCPUs (AMD EPYC, Intel Xeon).", "r²SCAN relaxation, 128 runs (171 atoms): 137 to 704 s each on 16 vCPUs (AMD EPYC, Intel Xeon).", "HSE06 single point, 4 runs (171 atoms): 494 to 1,164 s each on 16 vCPUs (AMD EPYC, Intel Xeon)."]}